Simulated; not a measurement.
{"title": "Diffusion of Os through Re, by vacancies", "series": ["Guests in Re, on the host's site", "Os in elemental metals, on the host's site"], "method": "Plane-wave PAW DFT in our DFT code, in a neutral periodic cell of the ideal crystal, of fixed size, at 0 K, with no zero-point energy or spin–orbit coupling. The learned potential PET-OMat-S 1.0 proposed starting structures, and gives none of the values. r²SCAN relaxed them with quicker settings: a 2×2×2 k-mesh, a smearing of 0.2 eV, coarser grids, larger cores for a host's late metals, and plane waves that fade out around 390 eV. r²SCAN's energies are single points at those structures, on a 6×6×5 mesh (interpolated from a coarser one) with that cutoff at 570 eV and a search for lower electronic and magnetic states, and are extrapolated from a smearing of 0.1 eV to none. PBEsol, RPBE and optB86b-vdW gave single points on the coarse mesh, with spin only where r²SCAN has moments and with those structures stretched to each one's own lattice, and take r²SCAN's correction for the mesh.", "search": "The potential found 8 forms and tried 24 paths between them. r²SCAN then made 9 relaxations, screened the saddles that could matter by single points, and made 4 climbing-image elastic bands, from bent starts. No saddle's vibrations were calculated. The search allows one vacancy, within 5.0 Å of the guest, and at most one host atom on a wrong site, so it leaves out clusters of vacancies. This is diffusion through the perfect lattice, while in a real film grain boundaries are often much faster.", "definitions": "The migration barrier is the highest saddle of the lowest path found on which the guest can travel without end, over the defect's lowest form. The pair has to travel as a whole, so the vacancy must also get round the guest, or leave it and come back. A binding energy is positive where the two attract. The activation energies are the highest saddle over the lone guest on its site, with and without the cost of making the vacancy, and hold at low temperature while few guests are paired. But where a vacancy costs less than the binding energy, most guests on these sites are paired in equilibrium, so the one with equilibrium vacancies counts from the pair, and equals the migration barrier. Clusters aren't allowed for. A guest that prefers another sort of site has to pay that difference too. A removed host atom joins the host. A relaxation volume is by how much the defect would swell the crystal at a fixed shape (which the bulk modulus also assumes), and directions are on the conventional cell's three axes.", "known_errors": "Against measurements, the main method's activation energies were 7% off on average (0.23 eV, and at worst 32% too low, for Pt in Pt) for self-diffusion in 9 metals, and 6% off on average (0.22 eV, and at worst 17% too high, for Al in Zr) for 14 solutes in Ni, W, Ti and Zr. Differences between guests in one host were off by 0.28 eV, which is 74% of their mean size, and 10 of the 11 over 0.3 eV had the right sign. That misses our mark for the differences. The barrier wasn't checked apart from the other terms. In tests, a final mesh 1.6 times as dense moved 9 barriers by 0.01 eV on average (0.4% of their size, and 0.03 eV at most), and 21 vacancies' formation energies by 0.03 eV on average (1.4% of their size, and 0.13 eV at most). Cells of twice the size moved 14 barriers by 0.09 eV on average (3.0% of their size, and 0.39 eV at most), and 12 vacancies' formation energies by 0.07 eV on average (2.3% of their size, and 0.29 eV at most). VASP in our DFT code's place moved 7 barriers by 0.01 eV on average (0.3% of their size, and 0.02 eV at most), and 4 vacancies' formation energies by 0.01 eV on average (0.3% of their size, and 0.02 eV at most). The search can miss a lower path or form. Of 53 routes that a test searched again, twice as hard and with other potentials, 4 ended with a saddle or a resting form over 0.1 eV lower, and 2 with one that much higher, by up to 23% of the barrier. Binding energies are less sure in proportion. The denser mesh moved 7 of them by 0.03 eV on average (9% of their size, and 0.06 eV at most), and the larger cells moved 10 by 0.04 eV (10%, and 0.14 eV at most).", "host": {"name": "Re", "structure": "hexagonal close-packed", "space_group": "P6_3/mmc (194)", "r²SCAN lattice constants, Å": [2.759, 2.759, 4.46], "r²SCAN bulk modulus, GPa": 387, "supercell": "96 sites, at least 11.04 Å from their images"}, "values": {"migration barrier, eV": {"r²SCAN": 2.25, "PBEsol": 2.31, "RPBE": 2.11, "optB86b-vdW": 2.2}, "vacancy's formation energy, eV": {"r²SCAN": 3.25, "PBEsol": 3.49, "RPBE": 3.13, "optB86b-vdW": 3.34}, "activation energy with equilibrium vacancies, eV": {"r²SCAN": 5.48, "PBEsol": 5.78, "RPBE": 5.21, "optB86b-vdW": 5.51}, "binding energy of the lowest pair, eV": {"r²SCAN": 0.02, "PBEsol": 0.03, "RPBE": 0.02, "optB86b-vdW": 0.03}, "activation energy at a fixed concentration of vacancies, eV": {"r²SCAN": 2.23, "PBEsol": 2.28, "RPBE": 2.08, "optB86b-vdW": 2.17}, "r²SCAN binding energy of a pair 4.77 Å apart, eV": 0.0, "the path's highest hop that moves the guest": {"in which": "the guest moves 2.68 Å", "its top over the lowest pair, eV": {"r²SCAN": 2.25, "PBEsol": 2.31, "RPBE": 2.11, "optB86b-vdW": 2.2}}, "directions": "That barrier is for travel in all three dimensions.", "agreement": "r²SCAN, PBEsol, RPBE and optB86b-vdW put the migration barrier from 2.11 to 2.31 eV, a spread of 9% of r²SCAN's value."}, "rates": {"about": "Each is log₁₀ of a rate in s⁻¹, as ν exp(−E/kT) with that functional's energy. ν is 2.9 THz, the frequency in a sine-shaped well of the limiting hop's r²SCAN height, length and mass. That leaves out the entropy and the number of equivalent hops, which can add two or more decades, and an error of 0.1 eV is 0.75 decades at 400 °C.", "one pair's passages over the highest saddle": {"100 °C": {"r²SCAN": -17.9, "PBEsol": -18.7, "RPBE": -16.0, "optB86b-vdW": -17.3}, "400 °C": {"r²SCAN": -4.4, "PBEsol": -4.8, "RPBE": -3.3, "optB86b-vdW": -4.0}, "800 °C": {"r²SCAN": 1.9, "PBEsol": 1.6, "RPBE": 2.6, "optB86b-vdW": 2.1}}, "one guest atom's, with equilibrium vacancies": {"100 °C": {"r²SCAN": -61.6, "PBEsol": -65.6, "RPBE": -58.0, "optB86b-vdW": -61.9}, "400 °C": {"r²SCAN": -28.6, "PBEsol": -30.8, "RPBE": -26.6, "optB86b-vdW": -28.8}, "800 °C": {"r²SCAN": -13.3, "PBEsol": -14.7, "RPBE": -12.0, "optB86b-vdW": -13.4}}}, "the lowest form, in r²SCAN": {"form": "The guest is on a site of Re, 0.01 Å from its centre. Empty site: Re (3.9 Å from the guest).", "guest's nearest atoms' distances, Å": {"Re": [2.7, 2.7, 2.72, 2.73, 2.74, 2.74, 2.75, 2.75, 2.75, 2.75, 2.75, 2.76]}, "guest's Bader charge, e": -0.51, "guest's Bader volume, Å³": 15.5, "guest's moment, μB": 0.0, "relaxation volume, Å³": -5.5, "atoms around the guest (x y z from it, Å)": "Re 0.01 1.59 -2.18; Re 1.38 -0.79 -2.19; Re -1.38 -0.80 2.21; Re -1.37 -0.79 -2.23; Re 0.03 1.62 2.21; Re 1.42 -0.78 2.21; Re 1.41 2.36 0.03; Re -2.75 -0.01 -0.01; Re 2.75 0.03 0.03; Re -1.37 2.38 0.00; Re -1.38 -2.38 -0.01; Re 1.38 -2.38 0.00"}, "the highest saddle, in r²SCAN": {"on a hop in which": "the guest moves 2.68 Å", "guest's nearest atoms' distances, Å": {"Re": [2.54, 2.54, 2.54, 2.54, 3.01, 3.01, 3.02, 3.02]}, "guest's Bader charge, e": -0.42, "guest's Bader volume, Å³": 19.2, "guest's moment, μB": 0.0, "relaxation volume, Å³": -3.1, "atoms around the guest (x y z from it, Å)": "Re 0.75 -2.11 -1.20; Re -2.20 -0.40 1.20; Re -0.76 2.11 1.20; Re 2.20 0.40 -1.20; Re -0.64 -2.73 1.10; Re -2.05 -1.92 -1.10; Re 2.05 1.92 1.10; Re 0.64 2.74 -1.10; Re 0.66 -0.38 -3.29; Re -0.66 0.38 3.29"}, "path": {"about": "Energies here are r²SCAN's with the quicker settings, over form A, which is the lowest with the final ones. These hops can be repeated without end, and each round advances the guest by 2.23 Å along [0 0 1] on average.", "forms": {"A": {"energy, eV": 0.0, "form": "The guest is on a site of Re, 0.01 Å from its centre. Empty site: Re (3.9 Å from the guest)."}, "B": {"energy, eV": 0.05, "form": "The guest is on a site of Re, 0.01 Å from its centre. Empty site: Re (2.8 Å from the guest)."}, "C": {"energy, eV": 0.07, "form": "The guest is on a site of Re, 0.05 Å from its centre. Empty site: Re (2.7 Å from the guest)."}}, "hops": [{"from": "A", "to": "B", "in which": "an atom of Re moves 2.65 Å", "top, eV": 1.85}, {"from": "B", "to": "C", "in which": "an atom of Re moves 2.62 Å", "top, eV": 1.86}, {"from": "C", "to": "C", "in which": "the guest moves 2.68 Å", "top, eV": 2.39}, {"from": "C", "to": "B", "in which": "an atom of Re moves 2.62 Å", "top, eV": 1.86}, {"from": "B", "to": "A", "in which": "an atom of Re moves 2.65 Å", "top, eV": 1.85}]}, "run_times": ["r²SCAN relaxation of the perfect supercell, in our DFT code (96 atoms): 49 s on 16 vCPUs (AMD EPYC).", "r²SCAN single points at the full cutoff, on the fine mesh with a search for lower electronic states, and on the coarse mesh, in our DFT code, 7 runs (95 to 96 atoms): 35 to 52 s each on one H100.", "single points in PBEsol, RPBE, optB86b-vdW, in our DFT code, 4 runs (95 to 96 atoms): 10 to 25 s each on one H100.", "relaxations of a reference crystal or molecule in each functional, in our DFT code, 4 runs (2 atoms): 10 to 21 s each on 8 vCPUs (AMD EPYC).", "a search for forms and paths with the learned potential PET-OMat-S 1.0, which only proposes structures (95 atoms): 217 s on 8 vCPUs (AMD EPYC).", "a stretch of the search for the lowest path, which is many r²SCAN relaxations and elastic bands, in our DFT code (95 atoms): 70 s on one H100.", "a search for single sites' forms with the learned potential PET-OMat-S 1.0, which only proposes structures, 2 runs (95 to 96 atoms): 52 to 129 s each on 4 vCPUs (AMD EPYC).", "r²SCAN relaxations of one site, in our DFT code, 2 runs (95 to 96 atoms): 41 to 166 s each on 8 vCPUs (AMD EPYC, AMD EPYC 9755)."]}